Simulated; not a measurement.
{"formula": "Ni2RuSe4", "space_group": "P-1", "property": "Bader charges", "method": {"name": "r²SCAN, with Bader's analysis of the density", "program": "our DFT code", "known_error": "In our tests on over 100 crystals, our DFT code's and VASP's mean charges of an element differed by 0.01 e in the median, and by about 0.3 e at most, in perchlorates, where our DFT code's match a calculation with all the electrons."}, "notes": ["A Bader charge is not an oxidation state: in a salt it's usually smaller, and in an alloy it also counts how the atoms share the space.", "Our own script averages the atoms' charges, and gives any maximum of the density on a bond between two like atoms of a non-metal or metalloid to those atoms.", "Electrons between the atoms, as in an electride, count as an atom's unless the density has a maximum there."], "values": {"mean_charges_e": {"Ni": 0.44, "Ru": 0.43, "Se": -0.33}, "mean_basin_volumes_Å3": {"Ni": 11.4, "Ru": 15.2, "Se": 20.8}}, "structure": {"cell": {"a": 3.865, "b": 5.971, "c": 6.055, "alpha": 63.09, "beta": 86.67, "gamma": 76.46}, "sites": [["Ni", "2i", 0.3499, 0.4606, 0.305], ["Ru", "1a", 0, 0, 0], ["Se", "2i", 0.0922, 0.7516, 0.4621], ["Se", "2i", 0.4101, 0.249, 0.0426]], "relaxed_in": "r²SCAN", "starting_structure": "a calculated one from the Alexandria database"}, "ground_state": {"method": "r²SCAN", "program": "our DFT code", "energy_above_hull_meV_per_atom": 74, "magnetic_order": "none"}, "run_times": {"this_property": ["Our DFT code, r²SCAN single point with Bader charges (7 atoms, 819 k-points): 23 s on 16 vCPUs (AMD EPYC)."]}}